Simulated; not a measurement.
{"formula": "K2BeSnCl6", "space_group": "R3", "property": "effective masses", "method": {"name": "r²SCAN+rVV10 without spin–orbit coupling or phonons, as the bare bands' conductivity masses, averaged over each edge's carriers at 300 K", "program": "The DFT code and BoltzTraP2 26.3.1", "known_error": "We have no test on bands as narrow as its holes', whose masses depend strongly on the functional, and whose real carriers often hop as small polarons, while in our tests the electrons' masses of 12 semiconductors were 8% off HSE06's."}, "notes": ["A carrier's mass is the harmonic mean over directions.", "The distance to the next band is the least at one k-point, among the states within 0.1 eV of the edge.", "Spin–orbit coupling on its heavy atoms can change the masses markedly.", "Coordinates of k are in the reciprocal axes of the conventional cell.", "The remaining notes are on the crystal's structure and ground state.", "The gap of a halide in r²SCAN+rVV10 is typically 25 to 35% too narrow, by our tests."], "structure": {"cell": {"a": 7.195, "c": 20.635}, "sites": [["K", "3a", 0, 0, 0], ["K", "3a", 0, 0, 0.5001], ["Be", "3a", 0, 0, 0.2481], ["Sn", "3a", 0, 0, 0.8032], ["Cl", "9b", 0.0541, 0.6995, 0.4049], ["Cl", "9b", 0.065, 0.3999, 0.9131]], "relaxed_in": "r²SCAN+rVV10", "starting_structure": "a calculated one from the Alexandria database"}, "values": {"electron_mass_mₑ": 1.5, "electron_masses_by_direction_mₑ": {"in the ab plane": 2.0, "along c": 1.1}, "electron_density_of_states_mass_mₑ": 3.2, "effective_density_of_conduction_states_at_300_K_per_cm3": 1.4e+20, "conduction_bottom_at": "zone-boundary point k = (0.5, 0, 0.5)", "distance_to_the_next_conduction_band_eV": 0.22, "hole_mass_mₑ": 7.6, "hole_masses_by_direction_mₑ": {"in the ab plane": 19, "along c": 3.5}, "hole_density_of_states_mass_mₑ": 14, "effective_density_of_valence_states_at_300_K_per_cm3": 1.2e+21, "valence_top_at": "near k = (0.14, 0.14, 1.5)", "distance_to_the_next_valence_band_eV": 1.26}, "ground_state": {"method": "r²SCAN+rVV10", "program": "dft", "energy_above_hull_meV_per_atom": 84, "magnetic_order": "none"}, "run_times": {"this_property": ["r²SCAN+rVV10 single point with band energies, 2 runs (10 atoms, 50 k-points): 11 s (bands at 1 k-point) and 24 s (bands at 35 k-points) on 4 vCPUs (Intel Xeon).", "r²SCAN+rVV10 single point with band energies, 4 runs (10 atoms, 50 k-points): from 14 s (bands at 188 k-points) to 33 s (bands at 320 k-points) on 16 vCPUs (Intel Xeon), summing to 1.7 min.", "BoltzTraP2, band interpolation and Boltzmann transport (10 atoms, 4 bands, 454 irreducible k-points): 4 s on 4 vCPUs (AMD EPYC).", "Together these used 30 vCPU-minutes."]}}